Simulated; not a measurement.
{"formula": "ScHf2B6", "space_group": "P6/mmm", "property": "optical response and colour of a metal", "method": {"name": "r²SCAN", "program": "dft", "known_error": "In our tests on 21 metals, its reflectance near 633 nm missed the measured one by 4 percentage points in the median, but by 19 to 28 in copper, TiN and AuAl₂, and in an earlier test by 38 in VN."}, "notes": ["The spectrum is that of independent particles, without local fields or spin–orbit coupling. The free electrons' damping isn't calculated, but taken as 0.1 eV. The transitions between bands are smeared by 0.1 eV, and their lifetimes, which would smooth peaks and dips, are left out.", "A reflectance is a flat surface's at normal incidence, and the colour is that of its mirror reflection in daylight. They and ε are means over polarisations. The film is free-standing and has that mean ε, and the sunlight is AM1.5G. The sphere is far smaller than the wavelength, and a value for a range is a mean over photon energy.", "The lowest plasmon is taken as the first energy at which ε₁ rises through zero with an ε₂ under 2, or under 5 if that zero is sharp. The strongest peak of energy loss can lie far higher. Over 8 eV ε₁ often grazes zero, so the plasmon can be many eV wide, and another zero could have counted. Its energy hasn't been tested against measurement."], "structure": {"cell": {"a": 5.433, "c": 3.489}, "sites": [["Sc", "1a", 0, 0, 0], ["Hf", "2c", "1/3", "2/3", 0], ["B", "6k", 0.333, 0, 0.5]], "relaxed_in": "r²SCAN", "starting_structure": "a calculated one from the Alexandria database"}, "values": {"unscreened_plasma_energy_of_free_electrons_eV": 5.42, "least_unscreened_plasma_energy_over_polarisations_eV": 5.22, "polarisation_of_plasmon_and_onset": "none, as they are those of the mean ε", "lowest_plasmon_eV": 21.33, "interband_onset_eV": null, "reflectance_percent": {"450 nm": 48, "550 nm": 43, "633 nm": 42, "650 nm": 42}, "permittivity_at_633_nm": {"ε1": 8.6, "ε2": 14}, "interband_ε2": {"0.5 eV": 5.7, "0.75 eV": 7.3, "1 eV": 5.5, "1.25 eV": 7.1, "1.5 eV": 10, "2 eV": 14, "3 eV": 15, "5 eV": 7.0}, "colour_CIELAB": {"L*": 72, "a*": 0, "b*": -5, "C*": 5}, "sunlight_absorbed_by_an_opaque_piece_percent": 50, "daylight_through_a_10_nm_film_percent": 29, "width_of_hyperbolic_range_eV": 0.0, "absorption_of_a_small_sphere_in_water_um2_per_um3": {"400 to 700 nm": 12, "700 to 1350 nm": 9.3}, "mean_interband_ε2_from_800_to_2500_nm": 6.9}, "ground_state": {"method": "r²SCAN", "program": "dft", "energy_above_hull_meV_per_atom": 0, "magnetic_order": "none"}, "notes_on_the_results": {"notes": ["The free electrons' plasma energy is 5.42 eV (5.5 across c and 5.2 along c). The mean ε₁ first rises through zero at 1.22 eV, but with an ε₂ of 8.4 that is too damped to count as a plasmon. The lowest zero that is sharp, or has little loss, is the plasmon at 21.33 eV.", "Up to 8 eV, the mean ε₂ of the transitions between bands has local peaks of 18 at 2.6 eV and 9.3 at 5.8 eV. It is already over 1 at 0.3 eV, the lowest energy that is looked at, so no onset is given. A clear window, in which it stays under 1 just above the plasmon, is looked for only where the plasmon lies under 5 eV.", "Between 0.5 and 5 eV, a small sphere of it in water absorbs with its most prominent peak at 1.16 eV, where its cross-section for each volume is 15 μm² per μm³ and ε is −3.8 + 7.9i for the polarisation that absorbs most. By 5 eV that cross-section has risen further, to 51. The sphere's plasmon needs ε₁ near −3.5 and a small ε₂.", "From 4.33 eV to 5.03 eV, ε₁ is negative for one polarisation and positive for another, and that is the widest of several such stretches. But to count as hyperbolic it has to be larger in size than ε₂ in both, and no such range is 0.05 eV wide. Within that stretch it comes nearest at 4.79 eV, where ε is 1.3 + 7.3i across c and −1.4 + 8.1i along c."]}, "run_times": {"this_property": ["r²SCAN single point with independent-particle optics (9 atoms, 832 k-points, 87 bands, k·p interpolation between the k-points): 67 s on 4 vCPUs (AMD EPYC)."]}}